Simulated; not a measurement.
{"formula": "BiGaO3", "space_group": "R3c", "property": "second-order optical susceptibility", "method": {"name": "r²SCAN perturbation theory to third order, for the electrons at low frequency with the ions held", "program": "The DFT code, with our own scripts for the figures over directions", "known_error": "In our tests on 17 crystals with gaps over 1.5 eV in r²SCAN, a main entry was typically 15% from the one measured with infrared light and at worst 3 times it, in NaNO₂, and small entries were far rougher."}, "notes": ["The response has local fields but no excitons, and keeps r²SCAN's own gap, which is about 4.0 eV on its k-mesh, though a mesh can miss the band edges.", "d is half of χ⁽²⁾, in Voigt's notation with x along a and z along c. Symmetry, and Kleinman's at low frequency, gives the entries that aren't listed, and all change sign in the inverted crystal.", "A powder's d is Kurtz and Perry's root mean square over orientations, which ignores phase matching. The largest d is a size, without its sign.", "Where a cation has a lone pair, as Pb, Bi and Sn can, r²SCAN can greatly overstate the polar distortion, as it did in PbTiO₃ and Sn₂P₂S₆.", "The tests that give the known error had no compound of Bi.", "The values leave out spin–orbit coupling.", "The remaining notes are on the crystal's structure and ground state.", "With spin–orbit coupling a gap in r²SCAN is usually too narrow, so it needn't be nearer the real one than the gap without."], "caution": "The crystal's structure or ground state is in some doubt; see the notes after the results.", "structure": {"cell": {"a": 5.528, "c": 13.744}, "sites": [["Bi", "6a", 0, 0, 0], ["Ga", "6a", 0, 0, 0.2228], ["O", "18b", 0.1174, 0.3508, 0.2878]], "relaxed_in": "r²SCAN", "starting_structure": "a calculated one from the Materials Project"}, "values": {"powder_d_pm_per_V": 8.3, "largest_d_with_pump_and_harmonic_polarised_alike_pm_per_V": 11.3, "light_polarised_for_that_d": "at θ = 56° from z and φ = −30° from x", "d_pm_per_V": {"d31": -7.55, "d22": -3.57, "d33": -3.26}, "refractive_indices_for_light_polarised": {"across c": 2.37, "along c": 2.304}, "miller_ratio_pm_per_V": 0.09}, "ground_state": {"method": "r²SCAN", "program": "dft", "energy_above_hull_meV_per_atom": 51, "magnetic_order": "none"}, "notes_on_the_results": {"notes": ["Miller's ratio is the powder's d over the cube of the mean linear susceptibility. The run bounds its own numerical error at 0.01 pm/V in an entry of d.", "The remaining notes are on the crystal's structure and ground state.", "Another structure of this formula, a measured one (COD 4002370) in space group Pcca, lies 35 meV per atom below the crystal.", "Without spin–orbit coupling, a wide gap in r²SCAN of an oxide of Bi is typically within about 10% of the measured edge of absorption."]}, "run_times": {"this_property": ["r²SCAN DFPT Raman tensors and χ⁽²⁾ with their ground state (10 atoms, 3×3×3 k-mesh, 4×4×4 k-mesh for the density and further k-points of its own for the field's response): 39 s on 16 vCPUs (AMD EPYC)."]}}